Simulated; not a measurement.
{"material": "amorphous SiO₂/largely crystalline HfO₂ with an oxide layer of 50% Gd and 50% Sm, at 3.6×10¹⁴ cations/cm²", "family": "thinner and thicker dipole layers between amorphous silica and largely crystalline hafnia", "design": {"dopant": "Sm", "codopant": "Gd", "share": 50, "cations": 4}, "added_cations_1e14_per_cm2": {"Gd": 1.81, "Sm": 1.81}, "method": "Learned potentials made this structure. NEP89 quenched the two films, and PET-MAD relaxed them, and then, with every mass set to 25 u, melted the middle of the stack at 5000 K, held it at 3200 K for 4.5 ps, cooled it to 1400 K in 9 ps and then to 100 K, and relaxed it. r²SCAN in VASP at 420 eV (PAW, Γ point, dipole correction) then relaxed it for up to 12 steps, towards 0.12 eV/Å. Atoms tagged 0 stayed where the potentials put them, and those tagged 2 moved as one body. A threshold shift is the vacuum step of a blank, which is the same stack with a layer of HfO₂, less this stack's. The learned potential is poor for open 4f shells, so it melted Y in place of Gd, and only the DFT relaxation tells the two apart. There Gd is trivalent, with its 4f electrons held in the core, so their levels are left out of the gap. The learned potential is poor for open 4f shells, so it melted Y in place of Sm, and only the DFT relaxation tells the two apart. There Sm is trivalent, with its 4f electrons held in the core, so their levels are left out of the gap. Our DFT code has no PAW file of Eu, Gd or Yb with 4f in the core, so VASP calculated these cells. The undoped ones are our DFT code's. The blank's layer has as many cations as this one. What HSE06 adds to the blank is taken from a blank with eight. No cell was tested for whether bonds still join the silica to the hafnia.", "check_against_measurements": "At this dose the method failed its check. With La, Al and Y, mean shifts from the blank were 0.165 V off, where predicting no shift gives 0.166, though the three came out in the measured order. From the stack with no layer, which wasn't the check's zero, they were 0.05 V off. The measured values were interpolated or scaled from other doses, and the other elements and quantities are unchecked at this one. Measured with Gd alone, in other stacks: about −0.35 V from a cap of unknown dose, though +0.11 V without the gate's silicon overlayer (Caraveo-Frescas et al., Applied Physics Letters, 2012). No measured shift was compared for Sm.", "limits": "There is no silicon channel, gate metal or fixed charge, and the layer was put at the interface by hand. The potentials have no explicit long-range electrostatics. PET-MAD's energies favour large dipoles more than r²SCAN's do, so it probably exaggerates differences between layers. The slab's free faces can set its gap. The melt's height is fixed by an assumed volume for each oxide, which the added thickness mostly repeats.", "note": "This is one small glass. Its step scatters from glass to glass by 0.6 to 1.2 V, depending on the layer, so only the mean of many is a prediction. A state's shares are of its weight inside VASP's PAW spheres, and another division would give other shares.", "caution": "Some of these results are doubtful; see the notes after them.", "zero_of_the_shifts": "The blank only adds HfO₂ to HfO₂, which should shift nothing, yet its vacuum step lies 0.21 ± 0.05 V from that of the stack with no layer, for an unknown cause. So the zero of these shifts is unsure by about that much, and those from the blank were mostly more negative than the measured ones.", "threshold_shift_of_all_cells_V": {"mean": -0.301, "standard_error": 0.076, "cells": 128, "mean_from_the_stack_with_no_layer": -0.088}, "r2SCAN": {"vacuum_step_hafnia_less_silica_eV": -1.636, "slab_gap_eV": 4.084, "highest_filled_state_shares": {"O": 0.95, "Si": 0.0, "Hf": 0.03, "Gd": 0.02, "Sm": 0.0}, "lowest_empty_state_shares": {"O": 0.13, "Si": 0.0, "Hf": 0.86, "Gd": 0.0, "Sm": 0.0}, "threshold_shift_V": -0.243, "largest_force_left_eV_per_angstrom": 0.101, "dopants": {"Gd": {"effective_coordination_number": 5.5, "oxygen_bond_angstrom": 2.315, "share_of_its_oxygens_on_Si": 0.33, "share_of_its_oxygens_on_Hf": 0.83}, "Sm": {"effective_coordination_number": 5.16, "oxygen_bond_angstrom": 2.335, "share_of_its_oxygens_on_Si": 0.2, "share_of_its_oxygens_on_Hf": 0.9}}, "Si_O_Si_bridges": 44, "oxygens_on_one_Si": 8, "O_O_bonds": 0}, "structure_from_the_learned_potentials": {"cell_angstrom": [10.5, 10.5, 28.0], "elements": "O Si Si O O Si Si O O Si O O O O O O Si Si O O O O O Si O O O O O Si O O Si Si Si O O O O O Si O Si O O Si O Si O O O O O O Si Si Si O Si O Si O O O O O Si Si Si O O O O O Hf O O O O O Hf O Hf O Hf O O O O Hf O O O O O Hf O Hf Hf O Hf O O Hf Hf O O O O Hf O O Hf O O Hf Hf O Hf Hf O Hf Hf O O O Hf O O O O Hf O Hf O O Hf Hf O O O O O O Gd O Gd O Sm O O O Sm O", "tags": "1000100101101101111100110000111110100111001011001001100111001011001001112222122121212212112222211222212112121122122112121111112121122112221111111111111111", "positions_angstrom": [[1.366, 2.278, 10.825], [0.858, 0.258, 6.62], [0.683, 7.931, 6.272], [0.767, 7.976, 7.902], [5.35, 3.159, 11.611], [5.648, 7.048, 6.527], [1.409, 3.101, 6.685], [2.438, 5.346, 12.849], [6.904, 7.275, 5.474], [1.543, 1.826, 12.412], [10.397, 9.21, 12.202], [8.52, 2.298, 8.148], [2.778, 2.555, 13.024], [5.215, 0.461, 11.482], [2.857, 6.079, 7.992], [1.906, 0.247, 12.379], [0.995, 5.689, 12.168], [5.146, 1.903, 10.68], [8.655, 7.631, 11.186], [1.808, 9.004, 10.33], [10.346, 3.455, 6.427], [1.143, 9.414, 5.738], [0.261, 2.069, 13.427], [9.22, 9.135, 11.096], [4.306, 6.373, 5.871], [8.108, 4.556, 6.926], [7.948, 8.412, 7.559], [8.141, 2.042, 5.674], [7.879, 10.026, 11.527], [7.683, 2.627, 9.473], [8.042, 5.202, 11.734], [1.32, 6.219, 10.595], [5.087, 6.998, 11.315], [8.178, 8.204, 5.938], [6.302, 9.859, 11.072], [1.36, 10.481, 8.143], [1.685, 6.778, 5.744], [3.79, 1.932, 9.752], [6.318, 9.354, 9.544], [2.388, 8.233, 12.888], [8.206, 0.493, 6.228], [6.148, 6.028, 7.675], [8.958, 3.888, 11.87], [6.993, 0.261, 7.323], [10.483, 4.43, 11.961], [1.552, 9.24, 11.963], [1.627, 2.932, 8.272], [8.802, 3.104, 6.751], [9.875, 9.45, 9.644], [5.395, 8.51, 7.256], [6.852, 3.969, 9.177], [8.766, 2.859, 10.644], [3.824, 6.84, 10.353], [9.749, 0.4, 6.742], [2.838, 5.842, 6.398], [2.416, 2.824, 9.705], [7.916, 6.346, 10.628], [6.332, 6.542, 10.429], [6.639, 9.308, 7.991], [1.596, 1.596, 6.052], [9.498, 2.652, 14.302], [2.412, 4.269, 6.112], [5.599, 8.536, 11.849], [6.515, 1.575, 9.787], [9.667, 7.594, 5.749], [8.064, 9.692, 5.233], [2.678, 5.899, 9.664], [0.899, 9.18, 8.993], [7.376, 5.182, 8.243], [8.462, 5.983, 9.149], [8.429, 3.133, 13.188], [2.952, 4.341, 9.994], [4.671, 6.491, 20.955], [4.341, 8.24, 22.766], [3.192, 9.991, 22.34], [7.149, 4.741, 22.72], [0.684, 4.743, 18.867], [9.594, 8.244, 22.764], [7.192, 9.994, 20.761], [6.193, 6.49, 17.335], [0.528, 1.241, 21.234], [1.973, 10.355, 16.83], [5.785, 4.74, 21.242], [0.795, 8.295, 18.988], [3.195, 2.99, 22.338], [1.897, 4.746, 22.716], [3.603, 2.358, 17.654], [7.198, 6.485, 20.759], [5.644, 4.701, 19.214], [7.79, 6.748, 18.471], [4.668, 2.991, 20.947], [4.667, 9.994, 20.956], [9.919, 6.494, 20.951], [1.896, 1.241, 22.706], [9.593, 4.746, 22.767], [7.769, 10.165, 15.178], [8.316, 4.73, 18.733], [8.448, 6.491, 22.344], [5.783, 1.243, 21.245], [9.591, 1.237, 22.762], [8.446, 2.992, 22.349], [8.064, 8.699, 18.347], [1.943, 2.995, 20.754], [2.02, 2.992, 18.599], [7.068, 3.098, 18.603], [7.198, 2.991, 20.762], [0.834, 2.842, 17.032], [9.919, 2.995, 20.958], [6.199, 1.316, 19.175], [9.729, 4.119, 17.342], [9.912, 9.991, 20.945], [7.152, 8.241, 22.712], [2.617, 6.782, 14.398], [1.943, 9.988, 20.753], [1.947, 6.49, 20.754], [6.433, 9.896, 18.584], [4.671, 6.394, 18.602], [4.337, 1.245, 22.766], [5.647, 8.163, 13.992], [3.195, 6.49, 22.342], [3.817, 5.24, 15.154], [2.471, 9.691, 18.603], [4.424, 3.827, 16.508], [6.304, 3.561, 16.871], [1.378, 6.875, 16.049], [3.119, 7.71, 18.276], [0.534, 4.745, 21.239], [8.832, 2.35, 17.856], [1.9, 8.243, 22.711], [9.489, 6.332, 17.189], [4.471, 2.468, 15.111], [8.446, 9.99, 22.342], [7.149, 1.245, 22.721], [1.419, 6.608, 18.071], [5.707, 8.082, 19.235], [4.339, 4.737, 22.761], [0.532, 8.244, 21.236], [5.781, 8.242, 21.242], [4.37, 10.088, 18.047], [7.55, 8.09, 14.655], [1.105, 1.155, 19.057], [4.062, 8.083, 15.096], [3.139, 5.078, 17.98], [6.651, 0.078, 16.706], [4.261, 0.449, 15.992], [4.996, 6.41, 12.826], [4.223, 3.959, 13.247], [9.643, 3.913, 15.329], [10.411, 0.758, 17.04], [8.923, 1.36, 15.12], [5.853, 10.106, 14.288], [9.527, 9.429, 15.887], [9.73, 7.36, 15.21], [0.39, 6.597, 13.416]]}, "structure_after_r2SCAN": {"cell_angstrom": [10.5, 10.5, 28.0], "elements": "O Si Si O O Si Si O O Si O O O O O O Si Si O O O O O Si O O O O O Si O O Si Si Si O O O O O Si O Si O O Si O Si O O O O O O Si Si Si O Si O Si O O O O O Si Si Si O O O O O Hf O O O O O Hf O Hf O Hf O O O O Hf O O O O O Hf O Hf Hf O Hf O O Hf Hf O O O O Hf O O Hf O O Hf Hf O Hf Hf O Hf Hf O O O Hf O O O O Hf O Hf O O Hf Hf O O O O O O Gd O Gd O Sm O O O Sm O", "tags": "1000100101101101111100110000111110100111001011001001100111001011001001112222122121212212112222211222212112121122122112121111112121122112221111111111111111", "positions_angstrom": [[1.44, 2.062, 10.691], [0.858, 0.258, 6.62], [0.683, 7.931, 6.272], [0.767, 7.976, 7.902], [5.561, 3.132, 11.455], [5.648, 7.048, 6.527], [1.409, 3.101, 6.685], [2.503, 5.305, 12.876], [6.904, 7.275, 5.474], [1.728, 1.686, 12.269], [10.45, 9.218, 12.195], [8.52, 2.298, 8.148], [3.02, 2.462, 12.671], [5.23, 0.441, 11.421], [2.857, 6.079, 7.992], [2.076, 0.11, 12.38], [1.086, 5.596, 12.088], [5.209, 1.864, 10.586], [8.663, 7.668, 11.132], [1.815, 8.932, 10.32], [10.346, 3.455, 6.427], [1.143, 9.414, 5.738], [0.525, 2.004, 13.326], [9.27, 9.152, 11.089], [4.306, 6.373, 5.871], [8.108, 4.556, 6.926], [7.948, 8.412, 7.559], [8.141, 2.042, 5.674], [7.942, 10.051, 11.538], [7.688, 2.622, 9.467], [8.264, 5.184, 11.696], [1.411, 6.18, 10.546], [5.151, 6.991, 11.243], [8.178, 8.204, 5.938], [6.369, 9.876, 11.058], [1.36, 10.481, 8.143], [1.685, 6.778, 5.744], [3.879, 1.922, 9.634], [6.379, 9.325, 9.549], [2.408, 8.095, 12.903], [8.206, 0.493, 6.228], [6.148, 6.028, 7.675], [9.136, 3.836, 11.802], [6.993, 0.261, 7.323], [10.7, 4.248, 11.781], [1.61, 9.133, 11.965], [1.627, 2.932, 8.272], [8.802, 3.104, 6.751], [9.894, 9.487, 9.637], [5.395, 8.51, 7.256], [6.852, 3.969, 9.177], [8.78, 2.8, 10.629], [3.904, 6.803, 10.283], [9.749, 0.4, 6.742], [2.838, 5.842, 6.398], [2.475, 2.766, 9.651], [8.023, 6.323, 10.607], [6.421, 6.44, 10.467], [6.639, 9.308, 7.991], [1.596, 1.596, 6.052], [9.785, 2.587, 14.203], [2.412, 4.269, 6.112], [5.689, 8.507, 11.776], [6.572, 1.499, 9.713], [9.667, 7.594, 5.749], [8.064, 9.692, 5.233], [2.74, 5.848, 9.631], [0.899, 9.18, 8.993], [7.376, 5.182, 8.243], [8.508, 5.968, 9.108], [8.668, 3.135, 13.174], [3.006, 4.285, 9.988], [5.276, 6.149, 20.646], [4.946, 7.899, 22.457], [3.798, 9.649, 22.031], [7.755, 4.399, 22.41], [1.243, 4.408, 18.689], [10.199, 7.902, 22.454], [7.798, 9.653, 20.451], [6.691, 6.097, 17.052], [1.134, 0.9, 20.924], [2.54, 10.06, 16.554], [6.39, 4.399, 20.932], [1.352, 8.003, 18.735], [3.8, 2.649, 22.028], [2.503, 4.405, 22.407], [4.181, 2.071, 17.366], [7.804, 6.143, 20.449], [6.16, 4.359, 18.914], [8.256, 6.428, 18.257], [5.274, 2.649, 20.638], [5.272, 9.652, 20.646], [10.525, 6.153, 20.641], [2.501, 0.9, 22.397], [10.198, 4.405, 22.457], [8.205, 10.028, 14.852], [8.753, 4.42, 18.448], [9.054, 6.15, 22.034], [6.389, 0.902, 20.936], [10.196, 0.895, 22.452], [9.052, 2.65, 22.039], [8.571, 8.353, 17.94], [2.548, 2.653, 20.444], [2.598, 2.692, 18.313], [7.575, 2.749, 18.293], [7.804, 2.65, 20.453], [1.374, 2.6, 16.789], [10.524, 2.654, 20.649], [6.756, 0.967, 18.883], [10.273, 3.86, 17.22], [10.518, 9.65, 20.636], [7.757, 7.899, 22.403], [3.132, 6.716, 14.304], [2.548, 9.647, 20.444], [2.553, 6.149, 20.444], [6.951, 9.564, 18.264], [5.173, 6.068, 18.329], [4.943, 0.904, 22.457], [6.024, 8.073, 13.839], [3.8, 6.148, 22.032], [4.308, 5.16, 15.046], [3.014, 9.368, 18.317], [4.962, 3.608, 16.263], [6.814, 3.124, 16.549], [1.863, 6.656, 15.85], [3.646, 7.381, 18.0], [1.139, 4.404, 20.93], [9.381, 2.071, 17.671], [2.505, 7.902, 22.401], [10.136, 6.036, 17.173], [4.767, 2.365, 14.809], [9.052, 9.649, 22.033], [7.754, 0.904, 22.412], [1.907, 6.295, 17.848], [6.32, 7.7, 18.932], [4.945, 4.395, 22.452], [1.138, 7.903, 20.926], [6.386, 7.901, 20.932], [4.905, 9.754, 17.81], [7.879, 7.942, 14.474], [1.716, 0.833, 18.781], [4.475, 8.126, 14.98], [3.641, 4.733, 17.752], [7.139, -0.203, 16.433], [4.688, 0.239, 15.749], [5.014, 6.436, 12.775], [4.408, 3.898, 13.077], [10.056, 3.815, 15.236], [10.901, 0.475, 16.763], [9.227, 1.265, 14.962], [6.288, 10.003, 14.002], [9.95, 9.286, 15.518], [10.024, 7.101, 15.073], [0.215, 6.488, 13.098]]}, "notes_on_the_results": {"known_limit": "Where our DFT code holds a lanthanide's 4f shell in the core, it uses pslibrary's PAW files with an added f projector. That projector was set by agreement with VASP, so a repeat in VASP isn't wholly independent. "}, "run_times": ["melt and quench of 2 cells with the learned potential PET-MAD, 64 runs (154 atoms): 2,703 to 4,880 s each on 4 vCPUs (AMD EPYC).", "r²SCAN relaxation in VASP, 128 runs (154 atoms): 825 to 3,685 s each on 16 vCPUs (AMD EPYC, Intel Xeon).", "HSE06 single point in VASP, 4 runs (154 atoms): 1,452 to 1,565 s each on 16 vCPUs (AMD EPYC)."]}